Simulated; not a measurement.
{"formula": "CaNi2Ga2B", "space_group": "P4/mmm", "property": "relaxed structure and formation energy", "method": {"name": "r²SCAN", "program": "dft", "known_error": "On alloys and other crystals with few anions or none in our tests, it missed measured formation enthalpies by 0.05 eV per atom and volumes by 1.5% on average. Its competing phases and elements may have used any of our builds. Put on one zero, their energies agreed within 0.13 meV per atom in nine of ten, but about one magnetic run in fifty ended in another state."}, "notes": ["A learned potential took the relaxation's first steps, and DFT finished it. No distortion of lower symmetry was looked for, except any that an order of spins or orbitals brings, so the crystal may be unstable against one.", "The hull is built from a list of measured and predicted phases of these elements, in the same method. Most of those were relaxed by a learned potential and then loosely by DFT, which in a few left the potential's cell as it was.", "In our tests the cohesive energies of 22 transition metals missed by 0.4 eV per atom on average, and a compound carries its elements' errors in proportion.", "The states at the Fermi level are averaged over about 0.1 eV.", "Our list of phases has no other structure of this formula, so none was compared."], "structure": {"cell": {"a": 3.965, "c": 5.498}, "sites": [["Ca", "1a", 0, 0, 0], ["Ni", "2e", 0, 0.5, 0.5], ["Ga", "2h", 0.5, 0.5, 0.2388], ["B", "1b", 0, 0, 0.5]], "relaxed_in": "r²SCAN", "before_relaxation": {"source": "a calculated one from the Alexandria database", "space_group": "P4/mmm", "cell": {"a": 4.005, "c": 5.544}, "sites": [["Ca", "1a", 0, 0, 0], ["Ni", "2e", 0, 0.5, 0.5], ["Ga", "2h", 0.5, 0.5, 0.2377], ["B", "1b", 0, 0, 0.5]]}}, "values": {"formation_energy_eV_per_atom": -0.399, "energy_above_hull_meV_per_atom": 88, "cohesive_energy_eV_per_atom": 4.28, "band_gap_eV": 0.0, "states_at_fermi_level_per_eV_per_atom": 0.34, "unenhanced_sommerfeld_coefficient_mJ_per_K2_per_mol_of_atoms": 0.81, "density_g_per_cm3": 5.91, "volume_Å3_per_atom": 14.41, "magnetic_order": "none", "dimensions_of_bonding": 3, "is_polar": false, "nearest_neighbours_Å": {"Ni–B": 1.98, "Ni–Ga": 2.45, "Ca–B": 2.75}, "neighbours": {"Ca": "2 B at 2.75 Å (180° apart) and 8 Ga at 3.10 Å", "Ni": "2 B at 1.98 Å (180° apart) and 4 Ga at 2.45 Å", "Ga": "4 Ni at 2.45 Å, 2 Ga at 2.63 and 2.87 Å and 4 Ca at 3.10 Å", "B": "4 Ni at 1.98 Å and 2 Ca at 2.75 Å [BNi₄Ca₂ octahedron]"}, "shortest_distances_of_other_pairs_Å": {"Ni–Ni": 2.8, "Ca–Ni": 3.39, "Ca–Ca": 3.96}, "lowest_mixture_of_other_formulas": [{"formula": "CaNi2Ga3", "space_group": "Cmcm", "share_of_atoms": 0.381, "formation_energy_eV_per_atom": -0.514, "structure_is_from": "the Materials Project"}, {"formula": "CaNi3Ga2", "space_group": "P6/mmm", "share_of_atoms": 0.381, "formation_energy_eV_per_atom": -0.461, "structure_is_from": "OQMD"}, {"formula": "CaB6", "space_group": "Pm-3m", "share_of_atoms": 0.194, "formation_energy_eV_per_atom": -0.477, "structure_is_from": "the Materials Project"}, {"formula": "Ca3Ni4Ga4", "space_group": "I-43m", "share_of_atoms": 0.044, "formation_energy_eV_per_atom": -0.508, "structure_is_from": "the Materials Project"}], "energy_above_that_mixture_meV_per_atom": 88}, "notes_on_the_results": {"notes": ["The formation energy is relative to fcc Ca, ferromagnetic fcc Ni, α-Ga and α-rhombohedral B.", "No lower state came from starting with parallel or opposed spins."]}, "run_times": {"relaxation_and_ground_state": ["The learned potential PET-OMat, first guess at the structure, which DFT may not use (6 atoms): 9 s on 4 vCPUs (AMD EPYC).", "r²SCAN single point, 12 runs: from 7 s (6 atoms, 400 k-points, light settings) to 18 s (12 atoms, 200 k-points, spin-polarised, light settings) on 4 vCPUs (Intel Xeon), summing to 2.5 min.", "r²SCAN relaxation (6 atoms, 490 k-points, 6 steps): 16 s on 4 vCPUs (Intel Xeon).", "r²SCAN relaxation (6 atoms, 972 k-points, 4 steps): 10 s on 16 vCPUs (Intel Xeon).", "r²SCAN single point with band energies (6 atoms, 490 k-points, bands at 224 k-points): 12 s on 4 vCPUs (Intel Xeon).", "Together these used 15 vCPU-minutes."]}}